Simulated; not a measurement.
{"formula": "Si5O(PO4)6", "space_group": "R-3", "property": "band gap", "method": {"name": "HSE06, without phonons or spin–orbit coupling, but for the values that name the coupling", "program": "dft"}, "values": {"band_gap_eV": 7.85, "gap_type": "direct", "valence_top_at": "Γ", "conduction_bottom_at": "Γ", "least_direct_gap_eV": 7.85, "band_gap_with_spin_orbit_eV": 7.85}, "structure": {"cell": {"a": 7.869, "c": 24.193}, "sites": [["Si", "3a", 0, 0, 0], ["Si", "6c", 0, 0, 0.1799], ["Si", "6c", 0, 0, 0.4341], ["P", "18f", 0.019, 0.2856, 0.9075], ["O", "3b", 0, 0, 0.5], ["O", "18f", 0.0205, 0.8188, 0.4101], ["O", "18f", 0.0647, 0.2092, 0.9593], ["O", "18f", 0.0804, 0.8742, 0.7783], ["O", "18f", 0.0828, 0.87, 0.1374]], "relaxed_in": "r²SCAN", "starting_structure": "a calculated one from the Materials Project"}, "ground_state": {"method": "r²SCAN", "program": "dft", "energy_above_hull_meV_per_atom": 0, "band_gap_eV": 6.69, "magnetic_order": "none"}, "notes_on_the_results": {"notes": ["Spin–orbit coupling doesn't change the gap in r²SCAN on this structure, and so is taken not to change HSE06's."], "on_the_method": {"known_error": "In our tests on 19 crystals other than halides to which it gave over 6 eV, HSE06 missed the measured gap, mostly an edge of absorption, by 0.65 eV on average, and was usually too narrow."}}, "run_times": {"this_property": ["HSE06 single point with band energies (36 atoms, 16 k-points, bands at 1 k-point): 40 s on 16 vCPUs (AMD EPYC).", "r²SCAN+SOC single point with band energies (36 atoms, 25 k-points, with a search for the band edges): 4.4 min on 16 vCPUs (AMD EPYC).", "Together these used 82 vCPU-minutes.", "Of these, the runs added for a study of the band edges with spin–orbit coupling used 71 vCPU-minutes."]}}